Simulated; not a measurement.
{"formula": "Ba2BiTaO6", "space_group": "C2/m", "property": "point defect", "of": {"defect": "Bi vacancy"}, "method": {"name": "r²SCAN supercell at one k-point, searched from several starting structures in PBEsol, corrected for its size, and set against HSE06's band edges", "program": "VASP 6.6.1, with our DFT code for the band edges and the permittivity, and pydefect 0.10.1 for the correction", "known_error": "This sort of defect wasn't checked systematically, but donors' levels deeper than 0.1 eV were 0.4 eV from measured ones on average, and anion vacancies' 0.6 eV; formation energies were 0.5 eV off for Schottky and Frenkel pairs, nearly all in halides, and a like calculation of neutral oxygen vacancies was 0.8 eV off."}, "notes": ["Charges from +1 to −3 were calculated, in a supercell of 60 atoms whose images lie 10.5 Å apart. There, at one mean-value k-point, away from Γ, VASP relaxed 28 defect structures with PBEsol, and then, with r²SCAN, the best at each charge that the defect held. A relaxation stops, often at its first step in the second functional, once it is predicted to gain under 4 meV more in the first or 8 meV in the second, and that gain is counted. One that runs out of steps may have up to 50 meV left. The size correction (after Kumagai and Oba) uses a static permittivity of 86 to 122 by axis.", "In such a compound of Bi and Ta, HSE06's gap may be too wide as well as too narrow, and the levels' depths err with it. The edges' error also passes into the formation energies of charged states, and of those with a shallow or localised carrier.", "The remaining notes are on the crystal's structure and ground state.", "With spin–orbit coupling a gap in r²SCAN is usually too narrow, so it needn't be nearer the real one than the gap without."], "caution": "Some of these results are doubtful; see the notes after them.", "structure": {"cell": {"a": 10.462, "b": 6.046, "c": 6.11, "beta": 125.29}, "sites": [["Ba", "4i", 0.2488, 0, 0.7442], ["Bi", "2a", 0, 0, 0], ["Ta", "2d", 0, 0.5, 0.5], ["O", "4i", 0.2712, 0, 0.2073], ["O", "8j", 0.0347, 0.2678, 0.3073]], "relaxed_in": "r²SCAN", "starting_structure": "a calculated one from the Materials Project"}, "values": {"host_band_gap_eV": 3.53, "stable_charges": null, "transition_levels": [{"charges": "-2/-3", "above_valence_band_eV": null, "below_conduction_band_eV": null}], "formation_energy_with_fermi_level_at_valence_band_top_eV": {"-2": null, "-3": 3.4}, "formation_energy_with_fermi_level_in_mid_gap_eV": -1.9, "growth_for_these_energies": {"favours_the_defect": "most", "chemical_potentials_from_elements_at_0_K_eV": {"Bi": -1.72}, "in_equilibrium_with": ["the phases into which the crystal would decompose, in its place", "solid Ba₂Bi₂O₅ from the Materials Project", "solid BaBi₂O₄ (structure by analogy)", "solid BaBiO₃ from the Materials Project"]}, "opposite_growth": {"chemical_potentials_from_elements_at_0_K_eV": {"Bi": 0.0}, "in_equilibrium_with": ["the phases into which the crystal would decompose, in its place", "elemental Bi"], "adds_to_formation_energy_eV": 1.72}}, "ground_state": {"method": "r²SCAN", "program": "our DFT code", "energy_above_hull_meV_per_atom": 10, "magnetic_order": "none"}, "notes_on_the_results": {"notes": ["The perfect crystal gains by a distortion that a defect or a carrier set off in another calculation, so it is probably unstable at 0 K, and these numbers are for the undistorted form.", "Aligned by the mean electrostatic potential, HSE06's valence-band top lies 0.50 eV below r²SCAN's, and its conduction-band bottom 0.20 eV above r²SCAN's, whose gap is 2.84 eV with the supercell's settings. These values leave out spin–orbit coupling, which narrows the ground state's gap by 0.59 eV. Unless it is said below, a deep level stays put while those edges move, so its depth changes by that edge's shift.", "At a charge of −3, its 6 nearest O (at first 2.34 Å away) move about 0.1 Å outwards. At a charge of +1, its 6 nearest O (at first 2.34 Å away) move about 0.1 Å outwards.", "These energies put the crystal 10 meV per atom above its competing phases of other formulas, which is within the functional's error, so it is taken as level with them, which narrows the chemical potentials' range or fixes them.", "At a charge of +1 and −1 at least one starting structure didn't settle, or rearranged the whole cell, and is left out. At a charge of −1 or above, the vacancy's holes can bond the anions around it in many ways. So further starting structures brought those anions together, or moved one towards the empty site. The most promising new structures, if any, were also relaxed in r²SCAN, and count where it finds them clearly lower. A still lower one isn't ruled out.", "These further numbers aren't settled. A state at a charge of −2 isn't counted, since a carrier might trap itself more deeply. If it is counted, then by r²SCAN's own states, at +1, 0, −1, −2 and −3, (−2/−3) lies 0.11 eV inside the valence band, (0/−1) lies 0.03 eV inside the valence band and (+1/−3) lies 0.63 eV above the valence-band top. A carrier in a wide orbital is counted from its band edge there, and moves with it from r²SCAN to HSE06. The energy of a hole in a wide orbital depends on the cell. At its one k-point, the perfect crystal's highest filled level lies 0.29 eV below the valence-band top. At a charge of −2 the search for a trapped hole found one that is bound by 0.46 eV, but only 23% of it lies on its leading atom. The distortion that traps the hole costs 0.89 eV, so that its light would peak at 2.18 eV.", "Whether a charge more positive than −2 is stable isn't known, since that turns on an energy that this method can't give.", "These numbers aren't settled, and are only for information. The charges that came out stable are +1 and −3. With the Fermi level at the valence-band top, the formation energy came out at 0.86 eV at a charge of +1, 2.19 eV at −1 and 3.39 eV or less at −2. A bound isn't a run's energy, but that of the next charge with a weakly bound carrier added. Counted from the valence-band top, the runs put the level (+1/−3) at 0.63 eV.", "O₂ is taken as no richer than at 1000 K and 1 bar, and all else is at 0 K. With the Fermi level less than 2.40 eV below the conduction-band bottom its energy is below zero, so it would form until it had pushed the Fermi level back.", "The remaining notes are on the crystal's structure and ground state.", "Without spin–orbit coupling, a wide gap in r²SCAN of an oxide of Bi is typically within about 10% of the measured edge of absorption."]}, "run_times": {"this_property": ["Our DFT code, r²SCAN single point (10 atoms, 4×4×4 k-mesh): 7 s on 4 vCPUs (AMD EPYC).", "Our DFT code, HSE06 single point with band energies (10 atoms, 4×4×4 k-mesh, bands at 1 k-point): 62 s on 16 vCPUs (AMD EPYC).", "Our DFT code, r²SCAN single point with band energies (10 atoms, 5×5×5 k-mesh, bands at 4 k-points): 13 s on 4 vCPUs (AMD EPYC).", "Our DFT code, r²SCAN DFPT Γ-point phonons, permittivity and Born charges with their ground state (10 atoms, 105 k-points, further k-points of its own for the field's response): 30 s on 16 vCPUs (AMD EPYC).", "Our DFT code, r²SCAN DFPT Γ-point phonons with their ground state (10 atoms, 7×7×7 k-mesh): 33 s on 16 vCPUs (AMD EPYC).", "pydefect, finite-size charge corrections, 32 runs: 2 to 3 s each on 4 vCPUs, summing to 72 s.", "Its runs, timed or not, include those on the perfect crystal, and any on an element, but not those behind its hull of competing phases."]}}